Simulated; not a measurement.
{"formula": "SrCa3S4", "space_group": "Cmmm", "property": "relaxed structure and formation energy", "method": {"name": "r²SCAN", "program": "dft", "known_error": "On compounds other than oxides and halides in our tests, it missed measured formation enthalpies by 0.06 eV per atom and volumes by 1.6% on average. Its competing phases and elements may have used one too. Put on one zero, their energies agreed within 0.13 meV per atom in nine of ten, but about one magnetic run in fifty ended in another state."}, "notes": ["A learned potential took the relaxation's first steps, and DFT finished it. No distortion of lower symmetry was looked for, except any that an order of spins or orbitals brings, so the crystal may be unstable against one.", "The hull is built from a list of measured and predicted phases of these elements, in the same method. Most of those were relaxed by a learned potential and then loosely by DFT, which in a few left the potential's cell as it was.", "A label such as Ca1 counts that element's sites, in the structure's order.", "The formation energy is relative to fcc Sr (ferromagnetic in r²SCAN, unlike the real metal; the moments lower that metal by about 8 meV per Sr atom), fcc Ca and orthorhombic S₈.", "Our list of phases has no other structure of this formula, so none was compared.", "The gap in r²SCAN is typically 20 to 30% too narrow, by our tests."], "structure": {"cell": {"a": 8.187, "b": 11.575, "c": 4.09}, "sites": [["Sr", "2a", 0, 0, 0], ["Ca", "2b", 0.5, 0, 0], ["Ca", "4f", 0.25, 0.25, 0.5], ["S", "4h", 0.259, 0, 0.5], ["S", "4i", 0, 0.2545, 0]], "relaxed_in": "r²SCAN", "before_relaxation": {"source": "a calculated one from the Alexandria database", "space_group": "Cmmm", "cell": {"a": 8.215, "b": 11.613, "c": 4.105}, "sites": [["Sr", "2a", 0, 0, 0], ["Ca", "2b", 0.5, 0, 0], ["Ca", "4f", 0.25, 0.25, 0.5], ["S", "4h", 0.2591, 0, 0.5], ["S", "4i", 0, 0.2544, 0]]}}, "values": {"formation_energy_eV_per_atom": -2.447, "energy_above_hull_meV_per_atom": 15, "cohesive_energy_eV_per_atom": 4.93, "band_gap_eV": 2.81, "gap_is_direct": true, "least_direct_gap_eV": 2.81, "density_g_per_cm3": 2.88, "volume_Å3_per_atom": 24.23, "magnetic_order": "none", "dimensions_of_bonding": 3, "is_polar": false, "nearest_neighbours_Å": {"Ca–S": 2.84, "Sr–S": 2.95}, "neighbours": {"Sr": "6 S at 2.95 Å [SrS₆ octahedron]", "Ca1": "6 S at 2.84 Å [CaS₆ octahedron]", "Ca2": "6 S at 2.89 Å [CaS₆ octahedron]", "S1": "4 Ca (2 at 2.84 and 2 at 2.89 Å) and 2 Sr at 2.95 Å", "S2": "5 Ca (1 at 2.84 and 4 at 2.89 Å) and 1 Sr at 2.95 Å"}, "lowest_mixture_of_other_formulas": [{"formula": "CaS", "space_group": "Fm-3m", "share_of_atoms": 0.75, "formation_energy_eV_per_atom": -2.461, "structure_is_from": "the Materials Project"}, {"formula": "SrS", "space_group": "Fm-3m", "share_of_atoms": 0.25, "formation_energy_eV_per_atom": -2.464, "structure_is_from": "the Materials Project"}], "energy_above_that_mixture_meV_per_atom": 15}, "notes_on_the_results": {"notes": ["Through its 6 S, Sr shares edges with 2 Sr and 10 Ca, and corners with 6 Ca. Through its 6 S, Ca1 shares edges with 2 Sr and 10 Ca, and corners with 6 Sr. Through its 6 S, Ca2 shares edges with 4 Sr and 8 Ca, and corners with 6 Ca (Ca–S–Ca 177 to 178°).", "The relaxed crystal is itself among the listed phases, one from Alexandria.", "No moments survive from a start with parallel spins.", "The band gap is direct, at Γ. The conduction bands are as low at the zone-boundary point k = (0, 1, 0.5), to within 0.01 eV. Here k is in the reciprocal axes of the conventional cell."]}, "run_times": {"relaxation_and_ground_state": ["The learned potential PET-MAD, first guess at the structure, which DFT may not use (8 atoms): 10 s on 4 vCPUs (Intel Xeon).", "r²SCAN single point, 2 runs (8 atoms): 13 s (54 k-points, spin-polarised) and 16 s (224 k-points) on 4 vCPUs (AMD EPYC).", "r²SCAN relaxation (8 atoms, 54 k-points, 4 steps): 11 s on 4 vCPUs (AMD EPYC).", "r²SCAN single point with band energies, 2 runs (8 atoms, 54 k-points): 12 s (bands at 8 k-points) and 24 s (bands at 76 k-points) on 4 vCPUs (AMD EPYC).", "Together these used 5.7 vCPU-minutes."]}}